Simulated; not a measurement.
{"formula": "Sr3Fe2HfO9", "space_group": "P-3m1", "property": "relaxed structure and formation energy", "method": {"name": "r²SCAN+U (U = 2.5 eV on Fe)", "program": "dft", "known_error": "On oxides and halides with a U in our tests, it missed measured formation enthalpies by 0.03 eV per atom and volumes by 1% on average. Its competing phases and elements may have used one too. Put on one zero, their energies agreed within 0.13 meV per atom in nine of ten, but about one magnetic run in fifty ended in another state."}, "notes": ["A learned potential took the relaxation's first steps, and DFT finished it. No distortion of lower symmetry was looked for, except any that an order of spins or orbitals brings, so the crystal may be unstable against one.", "The values with spin–orbit coupling rest on a further run, with no atom moved and the spins started along c. All the others leave it out.", "The hull is built from a list of measured and predicted phases of these elements, in the same method. Most of those were relaxed by a learned potential and then loosely by DFT, which in a few left the potential's cell as it was.", "The energies of the metals with a U, and of O₂, F₂ and Cl₂, each have a shift that is fitted to measured formation enthalpies.", "The states at the Fermi level are averaged over about 0.1 eV.", "A label such as Sr1 counts that element's sites, in the structure's order.", "The formation energy is relative to fcc Sr (ferromagnetic in r²SCAN, unlike the real metal; the moments lower that metal by about 8 meV per Sr atom), Fe's fitted energy, hcp Hf and O₂'s fitted energy.", "Our list of phases has no other structure of this formula, so none was compared.", "r²SCAN+U can choose the wrong magnetic order, or give one to a crystal that really has none."], "caution": "Some of these results are doubtful; see the notes after them.", "structure": {"cell": {"a": 5.564, "c": 6.826}, "sites": [["Sr", "1a", 0, 0, 0], ["Sr", "2d", "1/3", "2/3", 0.3216], ["Fe", "2d", "1/3", "2/3", 0.8372], ["Hf", "1b", 0, 0, 0.5], ["O", "3e", 0.5, 0, 0], ["O", "6i", 0.1714, 0.8286, 0.6755]], "relaxed_in": "r²SCAN+U (U = 2.5 eV on Fe)", "before_relaxation": {"source": "a calculated one from the Alexandria database", "space_group": "P-3m1", "cell": {"a": 5.638, "c": 6.915}, "sites": [["Sr", "1a", 0, 0, 0], ["Sr", "2d", "1/3", "2/3", 0.3212], ["Fe", "2d", "1/3", "2/3", 0.8361], ["Hf", "1b", 0, 0, 0.5], ["O", "3e", 0.5, 0, 0], ["O", "6i", 0.1703, 0.8297, 0.6735]]}}, "values": {"formation_energy_eV_per_atom": -2.709, "energy_above_hull_meV_per_atom": 29, "band_gap_eV": 0.0, "states_at_fermi_level_per_eV_per_atom": 0.06, "unenhanced_sommerfeld_coefficient_mJ_per_K2_per_mol_of_atoms": 0.13, "density_g_per_cm3": 6.32, "volume_Å3_per_atom": 12.2, "magnetic_order": "ferromagnetic", "kind_of_order_is_decided_in_this_method": true, "net_moment_μB_per_formula_unit": 8.0, "formation_energy_with_spin_orbit_eV_per_atom": -2.709, "band_gap_with_spin_orbit_eV": 0.0, "states_at_fermi_level_with_spin_orbit_per_eV_per_atom": 0.06, "dimensions_of_bonding": 3, "is_polar": false, "nearest_neighbours_Å": {"Fe–O": 1.91, "Hf–O": 2.04, "Sr–O": 2.72}, "neighbours": {"Sr1": "12 O (6 at 2.76 and 6 at 2.78 Å) [SrO₁₂ cuboctahedron]", "Sr2": "12 O (3 at 2.72, 6 at 2.78 and 3 at 2.88 Å) [SrO₁₂ cuboctahedron]", "Fe": "6 O (3 at 1.91 and 3 at 1.95 Å) [FeO₆ octahedron]", "Hf": "6 O at 2.04 Å [HfO₆ octahedron]", "O1": "2 Fe at 1.95 Å (180° apart) and 4 Sr (2 at 2.72 and 2 at 2.78 Å)", "O2": "1 Fe at 1.91 Å, 1 Hf at 2.04 Å (Fe–O–Hf 179°) and 4 Sr (1 at 2.76, 2 at 2.78 and 1 at 2.88 Å)"}, "shortest_distances_of_other_pairs_Å": {"Sr–Fe": 3.31, "Sr–Hf": 3.41, "Sr–Sr": 3.89, "Fe–Fe": 3.91, "Fe–Hf": 3.95}, "lowest_mixture_of_other_formulas": [{"formula": "SrFeO3", "space_group": "Pm-3m", "share_of_atoms": 0.667, "formation_energy_eV_per_atom": -2.236, "structure_is_from": "the Materials Project"}, {"formula": "SrHfO3", "space_group": "Pnma", "share_of_atoms": 0.333, "formation_energy_eV_per_atom": -3.741, "structure_is_from": "the Materials Project"}], "energy_above_that_mixture_meV_per_atom": 29}, "notes_on_the_results": {"notes": ["Through its 12 O, Sr1 shares faces with 6 Sr, 6 Fe and 2 Hf, and corners with 12 Sr. Through its 12 O, Sr2 shares faces with 6 Sr, 5 Fe and 3 Hf, and corners with 12 Sr. Through its 6 O, Fe shares faces with 8 Sr, and corners with 3 Fe (Fe–O–Fe 180°) and 3 Hf. Through its 6 O, Hf shares faces with 8 Sr, and corners with 6 Fe.", "The Fe ions lie on a symmetry axis and, by a rough count from the net moment, may have their d level partly filled, and no run started from a Jahn–Teller distortion that alternates from ion to ion. So r²SCAN+U could have missed a gap that needs such a distortion, or an order of the orbitals or charges.", "Occupations of the d shells' natural orbitals, out of 1 for each spin, with U = 2.5 eV on Fe: Fe, majority 1.00 × 3, 0.87 × 2 and minority 0.31 × 2, 0.15 × 3.", "The electrons with a U may settle in several states, and this is the lowest that a search found in this cell.", "It has no gap, as the valence and conduction bands overlap, by at least 0.44 eV.", "With spin–orbit coupling it has no gap, as the valence and conduction bands, of both spins together, overlap by at least 0.38 eV. Without it there is none, as they overlap by at least 0.44 eV. The two overlaps come from different k-points, so a change in them needn't all be the coupling's.", "The crystal comes out as a metal with its U, which suits insulators: a U favours moments, and an order of charges or orbitals that would open a gap can be missed."]}, "run_times": {"relaxation_and_ground_state": ["The learned potential PET-OMat, first guess at the structure, which DFT may not use (15 atoms): 8 s on 4 vCPUs (AMD EPYC).", "r²SCAN+U single point, 16 runs (15 atoms, spin-polarised): from 9 s (36 k-points, light settings) to 42 s (4×4×4 k-mesh) on 4 vCPUs (AMD EPYC), summing to 6.1 min.", "r²SCAN+U single point, 10 runs (spin-polarised): from 12 s (30 atoms, 72 k-points, light settings) to 1.7 min (60 atoms, 96 k-points, light settings) on 16 vCPUs (AMD EPYC), summing to 4.8 min.", "r²SCAN+U search for the lowest filling of the orbitals, 2 runs (15 atoms, 18 k-points, spin-polarised, light settings): 11 to 85 s each on 4 vCPUs (AMD EPYC).", "r²SCAN+U relaxation, 2 runs (spin-polarised): 25 s (15 atoms, 288 k-points, 6 steps) and 37 s (30 atoms, 144 k-points, 5 steps) on 16 vCPUs (AMD EPYC).", "r²SCAN+U single point (15 atoms, 135 k-points, light settings): 11 s on 4 vCPUs (AMD EPYC).", "r²SCAN+U single point with band energies, 4 runs (15 atoms, 486 k-points, spin-polarised): from 16 s (bands at 6 k-points) to 39 s (bands at 396 k-points) on 16 vCPUs (AMD EPYC), summing to 1.8 min.", "r²SCAN+U single point with density of states (15 atoms, 135 k-points, 1,080-point k-mesh for the density of states, spin-polarised): 17 s on 16 vCPUs (AMD EPYC).", "r²SCAN+U+SOC single point with density of states (15 atoms, 135 k-points, 1,080-point k-mesh for the density of states): 2.1 min on 16 vCPUs (AMD EPYC).", "r²SCAN+U+SOC single point with band energies (15 atoms, 135 k-points, bands at 15 k-points): 71 s on 16 vCPUs (AMD EPYC).", "Together these used 3.5 vCPU-hours."]}}